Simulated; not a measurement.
{"formula": "Sr2Mg17", "space_group": "R-3m", "property": "Bader charges", "method": {"name": "r²SCAN, with Bader's analysis of the density", "program": "our DFT code", "known_error": "In our tests on over 100 crystals, our DFT code's and VASP's mean charges of an element differed by 0.01 e in the median, and by about 0.3 e at most, in perchlorates, where our DFT code's match a calculation with all the electrons."}, "notes": ["A Bader charge is not an oxidation state: in a salt it's usually smaller, and in an alloy it also counts how the atoms share the space.", "Our own script averages the atoms' charges, and gives any maximum of the density on a bond between two like atoms of a non-metal or metalloid to those atoms.", "Electrons between the atoms, as in an electride, count as an atom's unless the density has a maximum there."], "caution": "Some of these results are doubtful; see the notes after them.", "structure": {"cell": {"a": 10.5, "c": 15.373}, "sites": [["Sr", "6c", 0, 0, 0.338], ["Mg", "6c", 0, 0, 0.0986], ["Mg", "9d", 0.5, 0, 0.5], ["Mg", "18f", 0.2959, 0, 0], ["Mg", "18h", 0.1656, 0.8344, 0.4864]], "relaxed_in": "r²SCAN", "starting_structure": "a calculated one from the Alexandria database"}, "values": {"mean_charges_e": {"Sr": 1.28, "Mg": null}, "mean_basin_volumes_Å3": {"Sr": 23.8, "Mg": 20.9}, "electrons_outside_the_atoms_per_formula_unit": null}, "ground_state": {"method": "r²SCAN", "program": "our DFT code", "energy_above_hull_meV_per_atom": 0, "magnetic_order": "none"}, "notes_on_the_results": {"notes": ["The density has maxima away from the nuclei, whose 8.31 electrons per formula unit belong to no atom.", "Some are so faint that a small change of the density could remove them. Mg has +0.34 e with them and about −0.15 without, so its charge is not settled.", "The basins leave out 18% of the cell, where the density is under 0.001 electrons per bohr³ or belongs to no atom."]}, "run_times": {"this_property": ["Our DFT code, r²SCAN single point with Bader charges (19 atoms, 200 k-points): 2.0 min on 16 vCPUs (Intel Xeon)."]}}